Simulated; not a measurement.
{"formula": "KYCuS3", "space_group": "P2_1/m", "property": "Bader charges", "method": {"name": "r²SCAN+rVV10, with Bader's analysis of the density", "program": "our DFT code", "known_error": "In our tests on over 100 crystals, our DFT code's and VASP's mean charges of an element differed by 0.01 e in the median, and by about 0.3 e at most, in perchlorates, where our DFT code's match a calculation with all the electrons."}, "notes": ["Sites are numbered by element in the order of the structure's list, and are given only where an element's atoms differ by 0.05 e or more.", "A Bader charge is not an oxidation state: in a salt it's usually smaller, and in an alloy it also counts how the atoms share the space.", "Our own script averages the atoms' charges, and gives any maximum of the density on a bond between two like atoms of a non-metal or metalloid to those atoms.", "Electrons between the atoms, as in an electride, count as an atom's unless the density has a maximum there."], "values": {"mean_charges_e": {"K": 0.83, "Y": 2.01, "Cu": 0.59, "S": -1.14}, "charges_of_unlike_sites_e": {"S1": -1.18, "S2": -1.35, "S3": -0.89}, "mean_basin_volumes_Å3": {"K": 20.5, "Y": 14.2, "Cu": 12.6, "S": 31.3}}, "structure": {"cell": {"a": 8.561, "b": 3.923, "c": 9.039, "beta": 105.5}, "sites": [["K", "2e", 0.1979, 0.25, 0.2364], ["Y", "2e", 0.6711, 0.25, 0.1426], ["Cu", "2e", 0.0824, 0.25, 0.6048], ["S", "2e", 0.1103, 0.25, 0.8621], ["S", "2e", 0.5413, 0.25, 0.8345], ["S", "2e", 0.8164, 0.25, 0.4635]], "relaxed_in": "r²SCAN+rVV10", "starting_structure": "a calculated one from the Alexandria database"}, "ground_state": {"method": "r²SCAN+rVV10", "program": "our DFT code", "energy_above_hull_meV_per_atom": 89, "magnetic_order": "none"}, "notes_on_the_results": {"notes": ["The basins leave out 4% of the cell, where the density is under 0.001 electrons per bohr³."]}, "run_times": {"this_property": ["Our DFT code, r²SCAN+rVV10 single point with Bader charges (12 atoms, 330 k-points): 45 s on 16 vCPUs (Intel Xeon)."]}}